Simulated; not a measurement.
{"formula": "MgHgCd2S4", "space_group": "I-42m", "property": "point defect", "of": {"defect": "Hg vacancy"}, "method": {"name": "HSE06 supercell at one k-point, with the atoms held where r²SCAN+rVV10 left them after a search in PBEsol, and corrected for its size", "program": "VASP 6.6.1, with our DFT code for the band gap and the permittivities, and pydefect 0.10.1 for the correction", "known_error": "This sort of defect wasn't checked systematically, but donors' levels deeper than 0.1 eV were 0.3 eV from measured ones on average, and anion vacancies' 0.5 eV; it binds localised holes less deeply than our study in r²SCAN, by up to 2 eV in the widest gaps."}, "notes": ["Charges from +4 to −2 were calculated, in a supercell of 48 atoms whose images lie 10.9 Å apart. There, at one mean-value k-point, away from Γ, VASP relaxed 35 defect structures with PBEsol, and then, with r²SCAN+rVV10, the best at each charge that the defect held. A relaxation stops, often at its first step in the second functional, once it is predicted to gain under 4 meV more in the first or 8 meV in the second, and that gain is counted. One that runs out of steps may have up to 50 meV left. The size correction (after Kumagai and Oba) uses a static permittivity of 9.7 to 10.7 by axis.", "VASP then ran HSE06 on seven of the defect's structures and on the perfect cell, with the atoms held. Those are the states that were stable in r²SCAN or might become so, and the hybrid hasn't tested any other charge. The valence-band top is the perfect cell's highest level, moved by r²SCAN's step from its k-point to the true top, and the gap of 2.2 eV is HSE06's by our DFT code. These values leave out spin–orbit coupling, which hardly changes the ground state's gap.", "The remaining notes are on the crystal's structure and ground state.", "The gap in r²SCAN+rVV10 is typically 20 to 30% too narrow, by our tests."], "caution": "Some of these results are doubtful; see the notes after them.", "structure": {"cell": {"a": 5.8, "c": 11.644}, "sites": [["Mg", "2a", 0, 0, 0], ["Hg", "2b", 0, 0, 0.5], ["Cd", "4d", 0, 0.5, 0.25], ["S", "8i", 0.2409, 0.2409, 0.1227]], "relaxed_in": "r²SCAN+rVV10", "starting_structure": "a calculated one from the Alexandria database"}, "values": {"stable_charges": null, "transition_levels": null}, "ground_state": {"method": "r²SCAN+rVV10", "program": "our DFT code", "energy_above_hull_meV_per_atom": 29, "magnetic_order": "none"}, "notes_on_the_results": {"notes": ["Its levels in HSE06 aren't settled, since not every run finished soundly.", "Counting from the valence-band top, the study from r²SCAN+rVV10's energies, in the same gap, has (+4/+2) at 0.01 eV; (+2/−1) unsettled at 0.65 eV; (−1/−2) at 1.23 eV. That study's energy at a charge of −1 isn't plain r²SCAN's, whose self-interaction tends to spread a carrier. The trapped hole's energy is taken from its orbital, as calculated in the same structure without that carrier.", "These further numbers aren't settled. By HSE06's own states, at +4, +3, +2, 0, −1 and −2, (+4/+2) lies 0.18 eV above the valence-band top, (+2/0) lies 0.82 eV above the valence-band top, the metastable (−1/−2) lies 0.89 eV above the valence-band top and (0/−2) lies 1.07 eV above the valence-band top."]}, "run_times": {"this_property": ["Our DFT code, r²SCAN single point, 2 runs (8 atoms): 6 s (75 k-points) and 14 s (200 k-points) on 4 vCPUs (Intel Xeon 6975P-C).", "Our DFT code, r²SCAN single point with band energies, 3 runs (8 atoms): from 8 s (75 k-points, bands at 3 k-points) to 12 s (75 k-points, bands at 49 k-points) on 4 vCPUs, summing to 30 s.", "Our DFT code, HSE06 single point (8 atoms, 75 k-points): 26 s on 16 vCPUs (AMD EPYC).", "Our DFT code, r²SCAN DFPT Γ-point phonons, permittivity and Born charges with their ground state (8 atoms, 75 k-points, further k-points of its own for the field's response): 33 s on 16 vCPUs (AMD EPYC).", "pydefect, finite-size charge corrections, 45 runs: 2 to 7 s each on 4 vCPUs, summing to 2.3 min.", "Its runs, timed or not, include those on the perfect crystal, and the semilocal search for the defect's structures."]}}